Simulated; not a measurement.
{"formula": "ZnInGaSe4", "space_group": "I-4", "property": "surface energy and band edges", "of": {"face": "(1 1 0)", "termination": "half a plane of InSe2, with Se at 1.75 Å beneath it as cut"}, "method": {"name": "r²SCAN+rVV10 on a slab, with HSE06 for the band edges that are marked so", "program": "dft", "known_error": "In our tests on ten faces, ionisation energies were on average 0.4 eV off in HSE06 and 0.8 in r²SCAN, and up to 1.1 and 1.7 too low (MgO), and seven faces' affinities 0.3 and 0.4 eV off on average, and up to 0.9 and 1.2; the surface energy is untested."}, "notes": ["The band edges are the crystal's own, and leave out the face's states in the gap.", "The cut leaves half of one plane on each side, and a face that ends in a whole plane can have very different values.", "The cut breaks 6.7 In–Se (2.59 Å), 2.2 Ga–Se (2.42 Å) and 2.2 Zn–Se (2.47 Å) bonds per nm², for the two new faces together.", "The slab is bare and stoichiometric. A learned potential (PET-OMat) chose its cut and starting positions, from which r²SCAN+rVV10 relaxed it, with its middle held. A reconstruction may have been missed.", "The remaining notes are on the crystal's structure and ground state.", "The gap in r²SCAN+rVV10 is typically 20 to 30% too narrow, by our tests."], "caution": "Some of these results are doubtful; see the notes after them.", "structure": {"cell": {"a": 5.556, "c": 11.401}, "sites": [["Zn", "2a", 0, 0, 0], ["In", "2c", 0, 0.5, 0.25], ["Ga", "2b", 0, 0, 0.5], ["Se", "8g", 0.2193, 0.2733, 0.6261]], "relaxed_in": "r²SCAN+rVV10", "starting_structure": "a calculated one, made by putting other elements into a structure from the Materials Project or the Crystallography Open Database and relaxing it with the learned potential PET-OMat", "slab": {"atoms": 84, "thickness_A": 23.6, "surface_cell": {"a": 7.86, "b": 11.4, "gamma": 90.0}}}, "values": {"surface_energy_J_per_m2": 0.77, "ionisation_energy_eV": 6.06, "electron_affinity_eV": 4.35, "ionisation_energy_hse06_eV": 6.33, "electron_affinity_hse06_eV": 4.14, "gap_at_face_eV": 1.26, "filled_surface_states_above_valence_top_eV": 0.44, "tensile_surface_stress_averaged_over_directions_N_per_m": 0.6, "outer_atoms_move_out_from_slab_middle_A": {"Se": -0.02, "In": 0.88}}, "ground_state": {"method": "r²SCAN+rVV10", "program": "dft", "energy_above_hull_meV_per_atom": 3, "magnetic_order": "none"}, "notes_on_the_results": {"notes": ["Relaxing forms new Se–Se bonds of 2.38 Å.", "It moves In atoms by up to 1.7 Å, so the values are of a face that has rearranged, and may no longer end as it was cut.", "Another cut of this face gives 0.69 J/m², as the mean of its two sides.", "Another cut of this face, which the learned potential puts about as low or lower, wasn't calculated to the end or failed a check."]}, "run_times": {"this_property": ["The learned potential PET-OMat, first guess at the structure, which DFT may not use (7 atoms): 10 s on 4 vCPUs (AMD EPYC).", "The learned potential PET-OMat, screening and relaxations of candidate slabs, 4 runs (at most 128 atoms): from 46 s (1 face) to 5.1 min (14 faces) on 16 vCPUs, summing to 8.6 min.", "r²SCAN+rVV10 single point, 24 runs: from 8 s (14 atoms, 42 k-points) to 2.9 min (56 atoms, 50 k-points, cell with vacuum) on 16 vCPUs (AMD EPYC), summing to 23 min.", "r²SCAN+rVV10 single point, 8 runs: from 8 s (7 atoms, 63 k-points) to 1.7 min (7 atoms, 1,088 k-points) on 4 vCPUs, summing to 4.1 min.", "r²SCAN+rVV10 relaxation in a fixed cell, 8 runs (6 k-points, cell with vacuum): from 30 s (28 atoms, 5 steps) to 3.3 min (84 atoms, 6 steps) on 16 vCPUs (AMD EPYC), summing to 13 min.", "r²SCAN+rVV10 single point with band energies, 4 runs (cell with vacuum): from 2.1 min (56 atoms, 8 k-points, bands at 22 k-points) to 4.7 min (84 atoms, 6 k-points, bands at 17 k-points) on 16 vCPUs, summing to 13 min.", "r²SCAN+rVV10 single point with band energies (7 atoms, 4×4×4 k-mesh, bands at 1 k-point): 7 s on 4 vCPUs (AMD EPYC).", "HSE06 single point (7 atoms, 4×4×4 k-mesh): 20 s on 16 vCPUs (AMD EPYC).", "HSE06 single point, 4 runs (cell with vacuum): from 88 s (28 atoms, 6 k-points) to 3.1 min (56 atoms, 4 k-points) on 16 vCPUs (AMD EPYC), summing to 8.8 min.", "Together these used 18 vCPU-hours.", "These runs were for 7 cuts of its faces together."]}}